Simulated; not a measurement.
{"series": "A metal's adatom takes a ligand from the terrace and desorbs (the metal and its face: Ti on Ti(0001); the element that it takes: Cl; the atoms of that element that it already has: 3; its other ligands, which are O atoms: 0)", "what_changes": "the atoms of that element on the cell's terrace", "about": "These values are gathered from the members' own records, and the series may have further members that aren't given here. A pair of members is compared in the methods that have both. The methods disagree on it if two put it in opposite orders, each by more than any stated margin, and it's otherwise too close to tell if one is within that margin. Signs are counted likewise. A percentage is null where the mean size is within the margin. Agreement between methods doesn't show that they're right.", "quantities": [{"quantity": "the reaction energy of the ligand's uptake, to the lowest adsorbed product found, in eV", "methods_and_checks": ["Plane-wave PAW DFT on slabs in the DFT code, with no zero-point terms. A learned potential proposed the structures, r²SCAN+rVV10 converged them, and any other method is a single point on those. This sort of step hasn't been checked against measurements. In a related check of 14 measured bonds of H, O, Cl and I atoms to metals, r²SCAN+rVV10 overbound by a mean 12% (28% in the four with a halogen), where RPBE erred by 5%. The methods' agreement is therefore also counted without them."], "members": [{"member": "1", "note": "Its own record lists a doubt. It counts from a form of the surface 0.23 eV below the prepared one. One of its adsorbed product's ligands still sits in a hollow of the terrace.", "r²SCAN+rVV10": 0.55, "rev-vdW-DF2": 0.46}, {"member": "4", "note": "Its own record lists a doubt. It counts from a form of the surface 0.27 eV below the prepared one. One of its adsorbed product's ligands still sits in a hollow of the terrace.", "r²SCAN+rVV10": 0.3, "rev-vdW-DF2": 0.27, "RPBE": 0.3}, {"member": "6", "note": "Its own record lists a doubt. One of its adsorbed product's ligands still sits in a hollow of the terrace.", "r²SCAN+rVV10": 0.28, "rev-vdW-DF2": 0.43}]}, {"quantity": "the desorption energy of the lowest adsorbed product found, in eV", "methods_and_checks": ["Plane-wave PAW DFT on slabs in the DFT code, with no zero-point terms. A learned potential proposed the structures, r²SCAN+rVV10 converged them, and any other method is a single point on those. This sort of step hasn't been checked against measurements. In a related check of 14 measured bonds of H, O, Cl and I atoms to metals, r²SCAN+rVV10 overbound by a mean 12% (28% in the four with a halogen), where RPBE erred by 5%. The methods' agreement is therefore also counted without them."], "members": [{"member": "1", "note": "Its own record lists a doubt. One of its adsorbed product's ligands still sits in a hollow of the terrace.", "r²SCAN+rVV10": 5.25, "rev-vdW-DF2": 5.26, "RPBE": 3.19}, {"member": "4", "note": "Its own record lists a doubt. One of its adsorbed product's ligands still sits in a hollow of the terrace.", "r²SCAN+rVV10": 5.43, "rev-vdW-DF2": 5.52, "RPBE": 3.23}, {"member": "6", "note": "Its own record lists a doubt. One of its adsorbed product's ligands still sits in a hollow of the terrace.", "r²SCAN+rVV10": 5.18, "rev-vdW-DF2": 5.04, "RPBE": 2.67}], "agreement": {"margin": 0.03, "rev-vdW-DF2 against r²SCAN+rVV10": {"on_each_member's_sign": {"agree": 3, "disagree": 0}, "on_each_pair's_order": {"agree": 3, "disagree": 0}, "mean_difference": -0.0133, "mean_absolute_difference_as_percent_of_the_mean_size": 1.5, "mean_absolute_difference_in_changes_between_members_as_percent_of_their_mean_size": 92.0}, "RPBE against r²SCAN+rVV10": {"on_each_member's_sign": {"agree": 3, "disagree": 0}, "on_each_pair's_order": {"agree": 3, "disagree": 0}, "mean_difference": -2.26, "mean_absolute_difference_as_percent_of_the_mean_size": 42.7, "mean_absolute_difference_in_changes_between_members_as_percent_of_their_mean_size": 180.0}}}, {"quantity": "the reaction energy, to the product in the gas, in eV", "methods_and_checks": ["Plane-wave PAW DFT on slabs in the DFT code, with no zero-point terms. A learned potential proposed the structures, r²SCAN+rVV10 converged them, and any other method is a single point on those. This sort of step hasn't been checked against measurements. In a related check of 14 measured bonds of H, O, Cl and I atoms to metals, r²SCAN+rVV10 overbound by a mean 12% (28% in the four with a halogen), where RPBE erred by 5%. The methods' agreement is therefore also counted without them."], "members": [{"member": "1", "note": "Its own record lists a doubt. It counts from a form of the surface 0.23 eV below the prepared one. One of its adsorbed product's ligands still sits in a hollow of the terrace.", "r²SCAN+rVV10": 5.8, "rev-vdW-DF2": 5.72, "RPBE": 3.78}, {"member": "4", "note": "Its own record lists a doubt. It counts from a form of the surface 0.27 eV below the prepared one. One of its adsorbed product's ligands still sits in a hollow of the terrace.", "r²SCAN+rVV10": 5.73, "rev-vdW-DF2": 5.79, "RPBE": 3.52}, {"member": "6", "note": "Its own record lists a doubt. One of its adsorbed product's ligands still sits in a hollow of the terrace.", "r²SCAN+rVV10": 5.46, "rev-vdW-DF2": 5.46, "RPBE": 3.21}], "agreement": {"margin": 0.03, "rev-vdW-DF2 against r²SCAN+rVV10": {"on_each_member's_sign": {"agree": 3, "disagree": 0}, "on_each_pair's_order": {"agree": 2, "disagree": 1}, "mean_difference": -0.00667, "mean_absolute_difference_as_percent_of_the_mean_size": 0.8, "mean_absolute_difference_in_changes_between_members_as_percent_of_their_mean_size": 41.2}, "RPBE against r²SCAN+rVV10": {"on_each_member's_sign": {"agree": 3, "disagree": 0}, "on_each_pair's_order": {"agree": 3, "disagree": 0}, "mean_difference": -2.16, "mean_absolute_difference_as_percent_of_the_mean_size": 38.1, "mean_absolute_difference_in_changes_between_members_as_percent_of_their_mean_size": 67.6}}}]}